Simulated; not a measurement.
{"fragment": "Si(CH3)2(CHCH2)", "formula": "SiC4H9", "face": "θ-CuAl₂(001)", "about": "Part of a network of reactions for the thermal atomic layer deposition of CuAl2 on itself. The slab was cut from the crystal at rev-vdW-DF2's lattice (a = 6.044, c = 4.870 Å), and is 7.1 Å thick, with its lowest 55% of atoms held and Al outermost. In rev-vdW-DF2 it had the lowest surface energy of 29 endings of 9 low-index faces that aren't polar, each in its smallest cell, at chemical potentials midway between those of the film's equilibria with its two neighbouring solids. In rev-vdW-DF2's tests of this slab with Cl, CO and an adatom, a finer k-mesh than the energies' moved an energy of adsorption by up to 0.07 eV (5.8%), a wider cell (where the site was the same) by 0.02 eV (1.8%), and more held layers by 0.10 eV (8.0%), where the percentages are of those energies' mean size. The film is taken to be this form of the crystal, though it may grow in another, or be amorphous.", "method": "Plane-wave PAW DFT. rev-vdW-DF2 made the structures and vibrations, from starts that learned potentials proposed, and r²SCAN+rVV10, optB88-vdW and RPBE are single points on those structures. optB88-vdW is close kin to rev-vdW-DF2, so their agreement shows little, and RPBE has no dispersion, so it binds large fragments too weakly. A star marks what is adsorbed. Each fragment is alone in its cell on a clean face, where a film that grows is crowded and rough. Energies are electronic, with no zero-point energy unless they say so. The slab is Al64Cu24, with its lowest 48 atoms held, in a cell of 1.46 nm² by 25 Å, with a dipole correction. Its k-mesh is 3×3 for structures and 3×3 for energies, which are extrapolated from a Gaussian smearing of 0.2 eV. Each energy had a search for lower electronic states. rev-vdW-DF2's also tested for a magnet, and the other methods have spin only where it found one. Free molecules and solids were relaxed in rev-vdW-DF2 too, in cells and meshes of their own, and each method has one cutoff for them and the slab. Atoms count as bonded within 1.22 times the sum of their covalent radii plus 0.1 Å, and hollows of different stacking aren't told apart. Wavenumbers are with the slab held still, so by the reduced mass the stretch of a bond to one of its atoms is too low, by up to about half where that atom is much the lighter.", "search": "The learned potential PET-MAD relaxed 112 starts, which were made by docking it at random sites. It then tried 96 changes to the lowest. Another learned potential relaxed 144 more starts. DFT relaxed 5 of the proposed structures.", "known_errors": ["Against 9 binding energies of H, O and small molecules on Ru, Rh and Ir, derived from measurements, the mean absolute error was 0.33 eV (29% of the mean size) in rev-vdW-DF2, 0.49 (43%) in r²SCAN+rVV10, 0.33 (29%) in optB88-vdW and 0.29 (25%) in RPBE. In rev-vdW-DF2, all of them were too strong. RPBE's error is mostly that of NH₃ and two alkanes, which it binds too weakly or not at all. In rev-vdW-DF2, 7 differences between them of over 0.2 eV (0.61 on average) were 25% off, and 100% had the right sign. So rev-vdW-DF2 missed our pass mark (0.2 eV and 25%, with differences under 50% off and 85% right in sign). Trends between faces are barely tested. No measured case had a halogen, a precursor or a large ligand, or was on Mo or a compound.", "A random 75 early fragments were searched again, about three times as hard and from another seed. In rev-vdW-DF2 that found a state over 0.1 eV lower (3% of a mean formation energy) in 6 of them, by at most 0.8 eV. The larger ones among them had had about 50 to 65 starts on PET-MAD, where later ones have 112."], "first_starts_that_became_something_else_on_PET-MAD": {"cyclo[CH2CHSi(CH3)2]*": 1}, "formation_energy_eV": {"reaction": "4 CH4(g) + SiH4(g) → Si(CH3)2(CHCH2)* + 5.5 H2(g)", "rev-vdW-DF2": 1.62, "r²SCAN+rVV10": 1.83, "optB88-vdW": 1.48, "RPBE": 2.92, "range": "1.44 eV, 73% of their mean size (0.35 eV without RPBE)", "signs": "agree"}, "in_rev-vdW-DF2": {"bonded": "C to 1 Al (×2); Si to 1 Al", "bonds_to_the_slab_Å": {"C1–Al(s)": [2.02], "C4–Al(s)": [2.03], "Si6–Al(s)": [2.47]}, "own_bonds_Å": {"C1–C4": 1.54, "C4–Si6": 1.89, "Si6–C7": 1.9, "Si6–C11": 1.9}, "bader_charge_e": -1.81, "bader_charges_e": {"C1": -0.63, "C4": -1.32, "Si6": 1.58, "C7": -0.68, "C11": -0.7}, "work_function_eV": {"clean": 4.06, "with_it": 4.01}, "largest_move_of_a_slab_atom_Å": 0.63, "poses_and_their_eV_above_it_on_the_structures_mesh": [["C to 1 Al (×2); Si to 1 Al", 0.0], ["C to 1 Al (×2); Si to 1 Al", 0.04], ["C to 1 Al (×2); Si to 2 Al", 0.13]], "structure_Å": "C1 0.00 0.00 2.14; H2 -0.69 0.21 2.97; H3 0.27 -1.07 2.24; C4 1.25 0.90 2.17; H5 1.97 0.61 2.97; Si6 0.69 2.68 2.46; C7 -0.64 2.80 3.80; H8 -1.58 2.32 3.50; H9 -0.29 2.32 4.74; H10 -0.85 3.85 4.02; C11 2.15 3.72 3.08; H12 3.09 3.53 2.53; H13 2.33 3.45 4.13; H14 1.95 4.80 3.04; Al(s) -0.99 0.01 0.38; Al(s) 2.20 0.69 0.39; Al(s) -0.29 3.36 0.29"}, "run_times": ["a search for a fragment's poses with the learned potential PET-MAD (102 atoms): 637 s on 16 vCPUs (AMD EPYC).", "relaxations with a learned potential, and not DFT (102 atoms): 24 s on one shared H100.", "rev-vdW-DF2 relaxation of a slab, 6 runs (88 to 102 atoms): 45 to 381 s each on 16 vCPUs (AMD EPYC).", "rev-vdW-DF2 single point on a slab, with a search for lower electronic states, 3 runs (88 to 102 atoms): 29 to 339 s each on 16 vCPUs (AMD EPYC).", "r²SCAN+rVV10 single point on a slab, with a search for lower electronic states, 2 runs (88 to 102 atoms): 112 to 242 s each on 16 vCPUs (AMD EPYC).", "optB88-vdW single point on a slab, with a search for lower electronic states, 2 runs (88 to 102 atoms): 32 to 100 s each on 16 vCPUs (AMD EPYC).", "RPBE single point on a slab, with a search for lower electronic states, 2 runs (88 to 102 atoms): 34 to 53 s each on 16 vCPUs (AMD EPYC).", "rev-vdW-DF2 force constants of an adsorbate by finite differences in the DFT code, 3 runs (102 atoms): 1,019 to 1,351 s each on 16 vCPUs (AMD EPYC)."]}